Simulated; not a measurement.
{"formula": "Cs2MoCl6", "space_group": "Fm-3m", "property": "band gap and magnetic moments under pressure", "method": {"name": "r²SCAN+U+rVV10 (U = 2.7 eV on Mo), from cells of slightly less and more volume with the shape and atoms relaxed, at 0 K", "program": "dft", "known_error": "In our tests of r²SCAN on nine mostly stiff crystals without moments, the gap's dE/d ln V was on average 1.0 eV from the measured one and its dE/dP 7 meV per GPa, though a soft crystal's error per GPa can be many times that, and those tests say nothing of a magnet's slopes."}, "notes": ["The remaining notes are on the crystal's structure and ground state.", "r²SCAN+U+rVV10 can choose the wrong magnetic order, or give one to a crystal that really has none."], "caution": "Some of these results are doubtful; see the notes after them.", "structure": {"cell": {"a": 10.196}, "sites": [["Cs", "8c", 0.25, 0.25, 0.25], ["Mo", "4a", 0, 0, 0], ["Cl", "24e", 0.2356, 0, 0]], "relaxed_in": "r²SCAN+U+rVV10 (U = 2.7 eV on Mo)", "starting_structure": "a measured one from the Crystallography Open Database"}, "values": {"gap_slope_with_pressure_meV_per_GPa": -71.3, "gap_slope_with_log_volume_eV": 1.14, "least_direct_gap_slope_with_log_volume_eV": 0.58, "log_moment_slope_with_log_volume": 0.02, "hydrostatic_bulk_modulus_GPa": 16.0}, "ground_state": {"method": "r²SCAN+U+rVV10", "program": "dft", "energy_above_hull_meV_per_atom": 0, "band_gap_eV": 1.2, "magnetic_order": "ferromagnetic", "kind_of_order_is_decided_in_this_method": false}, "notes_on_the_results": {"notes": ["With 2% less and more volume (steps of 0.02 in ln V), and the shape and atoms relaxed, in the same magnetic order, the pressure changes by +0.34 and −0.30 GPa, which is a bulk modulus of 16.0 GPa.", "The r²SCAN+U+rVV10 gap changes by −24 meV when squeezed and by +22 meV when stretched, so dE/d ln V is 1.14 eV and dE/dP is −71.3 meV per GPa.", "The least direct gap changes by −12 meV when squeezed and by +11 meV when stretched, so its dE/d ln V is 0.58 eV and its dE/dP is −35.9 meV per GPa.", "The integral of the spin density's size, which is 0.26 μB per atom, changes by −0.03% when squeezed and by +0.04% when stretched, so d ln m/d ln V is 0.02. The net moment doesn't change.", "A slope of under 1 eV in the volume is within the method's error, so even its sign is unsure.", "The remaining notes are on the crystal's structure and ground state.", "The magnetic order is undecided, since the lowest states are too close to rank with confidence. The spins lie 7.2 Å or more apart and hardly couple, so they would be paramagnetic at all but the lowest temperatures.", "The gap depends on the order: in r²SCAN+U+rVV10 and on the same k-points, another state, with opposed spins and no net moment, has a gap that is 0.14 eV wider.", "The gap in r²SCAN+U+rVV10 may be too narrow, but a U on Mo or W can also open a gap in a crystal that is really a metal."]}, "run_times": {"this_property": ["r²SCAN+U+rVV10 relaxation in a fixed cell, 5 runs (9 atoms, 5×5×5 k-mesh, spin-polarised): from 9 s (1 step) to 16 s (3 steps) on 16 vCPUs (AMD EPYC), summing to 61 s.", "r²SCAN+U+rVV10 single point with band energies, 3 runs (9 atoms, 5×5×5 k-mesh, bands at 14 k-points, spin-polarised): 11 to 12 s each on 16 vCPUs (AMD EPYC), summing to 34 s.", "Together these used 25 vCPU-minutes."]}}